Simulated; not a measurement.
{"material": "amorphous In₇₆Ga₁₈Zn₆ oxide", "nominal_atomic_percent": {"Ga": 7.29, "In": 30.77, "O": 59.51, "Zn": 2.43}, "how_its_cells_were_made": "The learned potential PET-MAD-S 1.6 cooled 6 melts of about 100 atoms (starting temperature 3000 to 3800 K) at 67 to 220 K/ps, with its pressure corrected to DFT's, to 45% of their starting temperature, and then to 300 K in a few ps. VASP, in r²SCAN+rVV10 without spin, then relaxed each glass's atoms and volume at 0 K. Springs kept the hot anions from pairing. So fast a quench leaves more disorder than a real glass has, and the composition may really crystallise or unmix.", "cells": 6, "density": {"method": "The volume that VASP's r²SCAN+rVV10 gave after the learned potential's quench.", "known_error": "It was 4% from the measured density (root mean square) in 45 oxide glasses and dense films.", "g_per_cm3": 6.54}, "thermal_conductivity": {"method": "Calculated by the harmonic theory of Allen and Feldman, in r²SCAN+rVV10 without spin, by our plane-wave PAW DFT code. That relaxed each cell's atoms again at its volume, to 0.003 eV/Å, and found its force constants by perturbation theory, at 500 eV and Γ. They were interpolated to 4×4×4 wavevectors, with the long-ranged forces of the Born charges. A mode's diffusivity sums its couplings to the others by the heat flux, and we gave that sum's delta function a Gaussian's standard deviation of 0.97 to 1 meV, which is four spacings of the lower half of the modes. The modes have Bose–Einstein statistics, and the structure is frozen at every temperature. Anharmonicity, the long free paths of sound waves, any electrons' heat and a film's interfaces are left out.", "known_error": "It usually reads low, and it failed its check on films. For about 55 bulk oxide glasses at room temperature, it gave a median 0.8 of the measured value, and 0.65 to 1.1 for eight in ten. About a quarter of those were measured as diffusivities, which we multiplied by our own heat capacities. For 19 oxide and nitride films the median was 0.8 too, but that range was 0.5 to 1.6, and it predicted the changes between one laboratory's films no better than assuming none. In–Zn and In–Ga–Zn oxides read 0.45 to 0.75, and no oxide of Hf or Zr could be checked. Other temperatures are nearly unchecked, and the cold values can be much lower still, as Si₃N₄'s was at 100 K.", "numerical_tests": "In tests on three to fourteen oxide cells each, other k-points, a higher cutoff or HSE06 moved the value at 300 K by under 2%. Twice the atoms moved Al₂O₃'s by 2%, and SiO₂'s by −1 ± 8%. VASP's force constants, with our own sum, agreed within 3% in two cells.", "cautions": ["Some of these results are doubtful; see the notes after them."], "at_300_k_w_per_m_k": 0.772, "its_standard_error_over_the_cells": 0.01, "by_cell_at_300_k_w_per_m_k": {"1": 0.79, "2": 0.8, "3": 0.764, "4": 0.786, "5": 0.777, "6": 0.713}, "thermal_diffusivity_at_300_k_mm2_per_s": 0.309, "by_temperature_w_per_m_k": {"100 K": 0.447, "150 K": 0.579, "200 K": 0.668, "250 K": 0.73, "300 K": 0.772, "400 K": 0.822, "500 K": 0.85, "600 K": 0.866}, "notes_on_the_results": {"cautions": ["In cell 2, the Bragg reflections are near or over our limit for a glass, so there may be some crystalline order."]}}, "minimum_thermal_conductivity": {"method": "Cahill and Pohl's formula, for comparison, with the speeds of sound from Voigt's averages of VASP's r²SCAN+rVV10 elastic constants. For those a learned potential proposed how the ions follow a strain.", "known_error": "For about 75 oxides and nitrides, the value at 300 K was a median 1.0 times the measured one, and 0.7 to 1.6 for eight in ten. Such cells' Young's moduli average about a fifth under the measured ones, so the speeds are probably a tenth low.", "longitudinal_and_transverse_speeds_km_per_s": [4.94, 2.45], "at_300_k_w_per_m_k": 0.89, "at_high_temperature_w_per_m_k": 0.99}, "thermodynamics": {"method": "Our harmonic sums over the same r²SCAN+rVV10 modes of our DFT code, at constant volume.", "known_error": "They weren't checked against measurements. They leave out anharmonicity, expansion, the glass transition and the configurational entropy.", "heat_capacity_j_per_g_k": {"100 K": 0.174, "150 K": 0.251, "200 K": 0.309, "250 K": 0.351, "300 K": 0.382, "400 K": 0.419, "500 K": 0.44, "600 K": 0.452}, "vibrational_entropy_at_300_k_j_per_k_and_mole_of_atoms": 22.2, "zero_point_energy_mev_per_atom": 61.5}, "vibrations": {"method": "Our sums over the same harmonic r²SCAN+rVV10 modes and Allen–Feldman diffusivities of our DFT code, with the cells pooled. A participation ratio is 1 where all atoms share a mode's energy equally.", "known_error": "They weren't checked against measurements. In four cells of various glasses, VASP's wavenumbers agreed within about 5 cm⁻¹ (root mean square). So small a cell describes the lowest band poorly, and overstates a localised mode's participation ratio.", "columns": ["per cent of the modes", "their mean diffusivity in mm²/s", "per cent of the conductivity at 300 K", "their mean participation ratio at Γ", "per cent of the infrared intensity at Γ, by the Born charges of every cell"], "by_wavenumber_per_cm": {"0 to 50": [2.1, 0.792, 7.0, 0.2, 0.4], "50 to 100": [9.7, 0.472, 18.6, 0.28, 1.4], "100 to 150": [12.4, 0.405, 20.0, 0.32, 2.7], "150 to 200": [10.0, 0.365, 14.2, 0.38, 4.5], "200 to 250": [8.7, 0.263, 8.5, 0.37, 6.2], "250 to 300": [7.3, 0.193, 5.0, 0.33, 8.4], "300 to 350": [6.4, 0.203, 4.4, 0.29, 10.2], "350 to 400": [6.0, 0.218, 4.1, 0.23, 12.7], "400 to 450": [6.3, 0.247, 4.5, 0.25, 16.2], "450 to 500": [6.5, 0.259, 4.5, 0.26, 12.7], "500 to 550": [6.2, 0.23, 3.5, 0.25, 7.9], "550 to 600": [6.1, 0.193, 2.7, 0.21, 6.2], "600 to 650": [5.1, 0.17, 1.8, 0.17, 5.0], "650 to 700": [4.4, 0.12, 1.0, 0.11, 3.4], "700 to 750": [1.9, 0.049, 0.2, 0.05, 1.4], "750 to 800": [0.7, 0.017, 0.0, 0.02, 0.7], "800 to 850": [0.2, 0.004, 0.0, 0.02, 0.2]}}, "dielectric_response": {"method": "Perturbation theory in r²SCAN+rVV10 by our DFT code, on a shifted 2×2×2 mesh, with the ions' part from the harmonic modes at Γ. One soft mode can dominate that part in a cell, so these are medians over every cell.", "known_error": "These weren't themselves checked against measurements. In 356 oxide cells both constants were a median 2% above those of a method in VASP, whose static constant erred by about 25% against measured oxides. That one was 1.6 to 1.8 times too high for five of nine films with much La or Zr, and only 0.4 to 0.6 of the four highest measured constants, those of Nb₂O₅, SrTa₂O₆, LaLuO₃ and a bismuth borate.", "electronic_dielectric_constant": 4.35, "static_dielectric_constant": 16.4, "mean_born_charges_e": {"Ga": 2.92, "In": 3.24, "O": -2.13, "Zn": 2.18}}, "notes_on_the_results": {"remarks": ["1 of the 6 melts showed Bragg peaks at first, and ended amorphous only when cooled again, faster."]}, "run_times": ["r²SCAN+rVV10 relaxation, perturbation theory with a field and Allen–Feldman sums in our DFT code, 6 runs (99 to 101 atoms): 631 to 733 s each on 16 vCPUs (AMD EPYC)."]}